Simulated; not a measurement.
{"formula": "MgHgS2", "space_group": "R3m", "property": "infrared spectrum", "method": {"name": "r²SCAN, from the harmonic vibrations at Γ and the Born charges", "program": "dft", "known_error": "In our tests of r²SCAN on 200 measured infrared and Raman lines of 41 crystals, half of the frequencies were within 1.6% and nine in ten within 7%, soft ones worst, but no intensity was compared with a measurement."}, "notes": ["By symmetry, the optical modes are 3A1 + 3E, seen in both Raman and infrared spectra.", "Only a few kinds of bond are examined in naming a mode's motion, so it may also stretch others.", "The lines are at their harmonic, transverse frequencies. Stability away from Γ wasn't calculated. Intensities are areas, averaged over directions and for a mole of the formula as it's written. A relative one has the largest as 100. Brackets give the direction of the field that is absorbed. Only the main shares of the kinetic energy are given.", "The values leave out spin–orbit coupling."], "caution": "Some of these results are doubtful; see the notes after them.", "structure": {"cell": {"a": 4.107, "c": 19.958}, "sites": [["Mg", "3a", 0, 0, 0], ["Hg", "3a", 0, 0, 0.4967], ["S", "3a", 0, 0, 0.3685], ["S", "3a", 0, 0, 0.8772]], "relaxed_in": "r²SCAN", "starting_structure": "a calculated one from the Alexandria database"}, "values": {"infrared_active_lines": 6, "strongest_line_cm-1": 201, "its_intensity_km_per_mol": 506, "total_intensity_km_per_mol": 1521, "highest_polar_longitudinal_frequency_cm-1": 381, "lines": [{"frequency_cm-1": 44, "symmetry": "E (⊥ c)", "relative_intensity": 4, "raman_active": true, "kinetic_energy": "S 44%, Mg 34%, Hg 22%"}, {"frequency_cm-1": 149, "symmetry": "A1 (∥ c)", "relative_intensity": 14, "raman_active": true, "kinetic_energy": "S 51%, Hg 30%, Mg 19%", "motion": "stretches Hg–S"}, {"frequency_cm-1": 201, "symmetry": "E (⊥ c)", "relative_intensity": 100, "raman_active": true, "kinetic_energy": "S 90%", "motion": "stretches Hg–S"}, {"frequency_cm-1": 269, "symmetry": "A1 (∥ c)", "relative_intensity": 38, "raman_active": true, "kinetic_energy": "S 79%, Mg 21%", "motion": "stretches Hg–S"}, {"frequency_cm-1": 327, "symmetry": "E (⊥ c)", "relative_intensity": 93, "raman_active": true, "kinetic_energy": "Mg 56%, S 44%", "motion": "stretches Mg–S"}, {"frequency_cm-1": 331, "symmetry": "A1 (∥ c)", "relative_intensity": 52, "raman_active": true, "kinetic_energy": "Mg 52%, S 48%", "motion": "stretches Mg–S"}]}, "ground_state": {"method": "r²SCAN", "program": "dft", "energy_above_hull_meV_per_atom": 40, "magnetic_order": "none"}, "notes_on_the_results": {"notes": ["The second strongest line, at 327 cm⁻¹, is 93% as strong as the strongest, so a small error could make them change places.", "The Born charges, as means over directions and each element's atoms, are 1.99 for Mg, 2.53 for Hg and −2.26 for S.", "The remaining notes are on the crystal's structure and ground state.", "Another structure of this formula, one from Alexandria in space group Pna2_1, lies 5 meV per atom below the crystal.", "Without spin–orbit coupling, a narrow gap in r²SCAN of a compound of Sb, Te, Hg or Tl can be too wide as well as too narrow."]}, "run_times": {"this_property": ["r²SCAN DFPT Γ-point phonons, permittivity and Born charges with their ground state (4 atoms, 256 k-points, 864-point k-mesh for the density and further k-points of its own for the field's response): 31 s on 16 vCPUs (AMD EPYC)."]}}